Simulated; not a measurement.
{"formula": "Ba3HfIr2O9", "space_group": "P6_3/mmc", "property": "electric field gradients and quadrupole couplings", "method": {"name": "r²SCAN", "program": "dft", "known_error": "These runs use's own PAW data, which differ from the ground state's."}, "notes": ["The gradients are for atoms at rest. Vzz is the tensor's principal value of largest size. A coupling is the size of eQVzz/h, for the isotope's tabulated quadrupole moment Q (Stone, IAEA, INDC(NDS)-0833, 2021). A site's number counts its element's sites in the structure's order.", "Spin–orbit coupling is left out, which can move the gradients at and beside Hf and Ir. In our tests it moved some heavy elements' by next to nothing, and Bi's in Bi₂Se₃ by over half.", "The remaining notes are on the crystal's structure and ground state.", "The ground state's band edges weren't searched for again with spin–orbit coupling, so its gap with that may be too wide. The ground state's two gaps alone don't show whether spin–orbit coupling has inverted the bands."], "caution": "Some of these results are doubtful; see the notes after them.", "structure": {"cell": {"a": 5.799, "c": 14.275}, "sites": [["Ba", "2b", 0, 0, 0.25], ["Ba", "4f", "1/3", "2/3", 0.0935], ["Hf", "2a", 0, 0, 0], ["Ir", "4f", "1/3", "2/3", 0.6638], ["O", "6h", 0.506, 0.012, 0.25], ["O", "12k", 0.1695, 0.339, 0.5825]], "relaxed_in": "r²SCAN", "starting_structure": "a guess, made by putting other elements into another crystal's structure, and relaxing or resizing it with learned potentials"}, "values": {"sites": {"Ba1": {"Vzz_1e21_V_per_m2": 4.73, "asymmetry": 0.0, "isotope": "137Ba", "quadrupole_coupling_size_MHz": 27.0, "highest_NQR_line_MHz": 13.5}, "Ba2": {"Vzz_1e21_V_per_m2": 2.9, "asymmetry": 0.0, "isotope": "137Ba", "quadrupole_coupling_size_MHz": 16.5, "highest_NQR_line_MHz": 8.26}, "Hf": {"Vzz_1e21_V_per_m2": 4.02, "asymmetry": 0.0, "isotope": "177Hf", "quadrupole_coupling_size_MHz": 328, "highest_NQR_line_MHz": 70.3}, "Ir": {"Vzz_1e21_V_per_m2": 42.2, "asymmetry": 0.0, "Vzz_axis": "along c", "isotope": "191Ir", "quadrupole_coupling_size_MHz": 833, "highest_NQR_line_MHz": 417}, "O1": {"Vzz_1e21_V_per_m2": -12.9, "asymmetry": 0.08, "isotope": "17O", "quadrupole_coupling_size_MHz": 7.99, "highest_NQR_line_MHz": 2.39}, "O2": {"Vzz_1e21_V_per_m2": 8.33, "asymmetry": 0.35, "isotope": "17O", "quadrupole_coupling_size_MHz": 5.15, "highest_NQR_line_MHz": 1.51}}}, "ground_state": {"method": "r²SCAN", "program": "dft", "energy_above_hull_meV_per_atom": 0, "magnetic_order": "none"}, "notes_on_the_results": {"notes": ["By Löwdin's projections in the DFT code, Ir's d orbitals hold 7.04 electrons, and dxy + dx²−y² − (dxz + dyz)/2 − dz² is +0.53, with z along the axis of Vzz. These counts move charge from anions to cations, so they compare only between sites with like neighbours, and to about 0.03 electron. A positive imbalance makes Vzz more positive, but uneven p orbitals, which aren't counted, often outweigh it.", "The gradient at Ir is less sure than the known error says.", "At Ba1, Ba2, Hf, O1 and O2, a coarser mesh of k-points may change the gradient by up to a quarter, or by 0.04 × 10²¹ V/m² where it is small.", "The remaining notes are on the crystal's structure and ground state.", "The ground state's bands, in r²SCAN, touch or overlap only slightly, and that functional can close a real gap."]}, "run_times": {"this_property": ["r²SCAN single point with electric field gradients (30 atoms, 324 k-points): 2.0 min on 4 vCPUs (Intel Xeon).", "r²SCAN single point with electric field gradients on a coarser k-mesh as a check (30 atoms, 147 k-points): 20 s on 4 vCPUs (Intel Xeon).", "r²SCAN single point (30 atoms, 324 k-points): 27 s on 16 vCPUs (AMD EPYC).", "Together these used 17 vCPU-minutes."]}}